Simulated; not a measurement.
{"formula": "Ni5Pt7", "space_group": "Pmm2", "property": "band gap", "method": {"name": "HSE06, without phonons or spin–orbit coupling", "program": "dft", "known_error": "In our tests HSE06 closed several narrow gaps, of up to 0.3 eV, and an optical one of 0.75 eV. A zero can also be false where the real crystal has a lower symmetry."}, "notes": ["The remaining notes are on the crystal's structure and ground state.", "r²SCAN can give a metal moments that are too large, or that the real one lacks, and can choose the wrong order."], "structure": {"cell": {"a": 2.718, "b": 8.051, "c": 7.502}, "sites": [["Ni", "1a", 0, 0, 0], ["Ni", "2g", 0, 0.3278, 0.4874], ["Ni", "2h", 0.5, 0.1618, 0.2356], ["Pt", "1a", 0, 0, 0.4666], ["Pt", "1d", 0.5, 0.5, 0.262], ["Pt", "1d", 0.5, 0.5, 0.726], ["Pt", "2g", 0, 0.3216, 1.0023], ["Pt", "2h", 0.5, 0.1662, 0.7352]], "relaxed_in": "r²SCAN", "starting_structure": "a calculated one from the Alexandria database"}, "values": {"band_gap_eV": 0.0}, "ground_state": {"method": "r²SCAN", "program": "dft", "energy_above_hull_meV_per_atom": 30, "band_gap_eV": 0.0, "band_gap_with_spin_orbit_eV": 0.0, "magnetic_order": "ferromagnetic"}, "notes_on_the_results": {"notes": ["Neither spin has a gap at the Fermi level in HSE06."]}, "run_times": {"this_property": ["HSE06 single point with band energies (12 atoms, 108 k-points, bands at 14 k-points, spin-polarised): 2.7 min on 16 vCPUs (AMD EPYC).", "HSE06 single point (12 atoms, 108 k-points, spin-polarised): 77 s on 16 vCPUs (AMD EPYC).", "Together these used 64 vCPU-minutes."]}}